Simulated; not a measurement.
{"formula": "NaPb2ScO6", "space_group": "R3", "property": "electric field gradients and quadrupole couplings", "method": {"name": "r²SCAN", "program": "dft", "known_error": "In our tests on 74 crystals, 83 quadrupole couplings of various elements lay typically 10% from the measured ones, and within 25% four times in five, though small ones can be far off."}, "notes": ["The gradients are for atoms at rest. Vzz is the tensor's principal value of largest size. A coupling is the size of eQVzz/h, for the isotope's tabulated quadrupole moment Q (Stone, IAEA, INDC(NDS)-0833, 2021). A site's number counts its element's sites in the structure's order.", "Spin–orbit coupling is left out, which can move the gradients at and beside Pb. In our tests it moved some heavy elements' by next to nothing, and Bi's in Bi₂Se₃ by over half.", "We haven't compared a gradient at Pb1 and Pb2 with measurement, so the known error doesn't cover it.", "The remaining notes are on the crystal's structure and ground state.", "The gap in r²SCAN is typically 20 to 30% too narrow, by our tests."], "structure": {"cell": {"a": 5.586, "c": 14.742}, "sites": [["Na", "3a", 0, 0, 0], ["Pb", "3a", 0, 0, 0.2184], ["Pb", "3a", 0, 0, 0.7211], ["Sc", "3a", 0, 0, 0.5104], ["O", "9b", 0.0024, 0.3141, 0.1195], ["O", "9b", 0.0682, 0.6932, 0.2784]], "relaxed_in": "r²SCAN", "starting_structure": "a calculated one from the Alexandria database"}, "values": {"sites": {"Na": {"Vzz_1e21_V_per_m2": 0.79, "asymmetry": 0.0, "Vzz_axis": "along c", "isotope": "23Na", "quadrupole_coupling_size_MHz": 1.97, "highest_NQR_line_MHz": 0.987}, "Pb1": {"Vzz_1e21_V_per_m2": 15.1, "asymmetry": 0.0}, "Pb2": {"Vzz_1e21_V_per_m2": 1.77, "asymmetry": 0.0}, "Sc": {"Vzz_1e21_V_per_m2": 1.95, "asymmetry": 0.0, "isotope": "45Sc", "quadrupole_coupling_size_MHz": 10.4, "highest_NQR_line_MHz": 2.23}, "O1": {"Vzz_1e21_V_per_m2": 9.75, "asymmetry": 0.62, "isotope": "17O", "quadrupole_coupling_size_MHz": 6.03, "highest_NQR_line_MHz": 1.7}, "O2": {"Vzz_1e21_V_per_m2": 10.5, "asymmetry": 0.37, "isotope": "17O", "quadrupole_coupling_size_MHz": 6.47, "highest_NQR_line_MHz": 1.89}}}, "ground_state": {"method": "r²SCAN", "program": "dft", "energy_above_hull_meV_per_atom": 32, "magnetic_order": "none"}, "run_times": {"this_property": ["r²SCAN single point with electric field gradients (10 atoms, 7×7×7 k-mesh): 20 s on 4 vCPUs (Intel Xeon)."]}}